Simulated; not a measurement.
{"formula": "NiGa2CrO6", "space_group": "C2/c", "property": "magnetic moments under pressure", "method": {"name": "r²SCAN+U (U = 2.4 eV on Ni and 1 eV on Cr), from cells of slightly less and more volume with the shape and atoms relaxed, at 0 K", "program": "dft", "known_error": "In our tests of r²SCAN on three strongly magnetic metals, the net moment's fall with pressure was within 12% of the measured one in two of them, but three times too small in YFe₂, and in 29 crystals whose d ln m/d ln V was 1 or more, another meta-GGA found no magnetic order in half, and typically differed by a factor of two in the rest."}, "notes": ["The remaining notes are on the crystal's structure and ground state.", "r²SCAN+U can choose the wrong magnetic order, or give one to a crystal that really has none."], "caution": "The crystal's structure or ground state is in some doubt; see the notes after the results.", "values": {"log_moment_slope_with_log_volume": 0.3, "hydrostatic_bulk_modulus_GPa": 179}, "structure": {"cell": {"a": 9.421, "b": 8.807, "c": 5.117, "beta": 98.77}, "sites": [["Ni", "4e", 0, 0.0847, 0.25], ["Ga", "8f", 0.1889, 0.4047, 0.301], ["Cr", "4e", 0, 0.7371, 0.25], ["O", "8f", 0.1058, 0.2519, 0.088], ["O", "8f", 0.1135, 0.0968, 0.6286], ["O", "8f", 0.1306, 0.4139, 0.6313]], "relaxed_in": "r²SCAN+U (U = 2.4 eV on Ni and 1 eV on Cr)", "starting_structure": "a calculated one from the Alexandria database"}, "ground_state": {"method": "r²SCAN+U", "program": "dft", "energy_above_hull_meV_per_atom": 70, "magnetic_order": "ferromagnetic", "kind_of_order_is_decided_in_this_method": false}, "notes_on_the_results": {"notes": ["With 2% less and more volume (steps of 0.02 in ln V), and the shape and atoms relaxed, in the same magnetic order, the pressure changes by +3.71 and −3.44 GPa, which is a bulk modulus of 179 GPa. Each 1% of volume changes a by 0.35%, b by 0.41% and c by 0.25%, and the angles too.", "The integral of the spin density's size, which is 0.46 μB per atom, changes by −0.51% when squeezed and by +0.71% when stretched, so d ln m/d ln V is 0.30. The net moment doesn't change.", "The remaining notes are on the crystal's structure and ground state.", "The magnetic order is undecided, since the lowest states are too close to rank with confidence.", "The gap depends on the order: in r²SCAN+U and on the same k-points, another state, with opposed spins and no net moment, has a gap of 0.20 eV.", "The crystal comes out as a metal with its U, which suits insulators: a U favours moments, and an order of charges or orbitals that would open a gap can be missed."]}, "run_times": {"this_property": ["r²SCAN+U relaxation in a fixed cell, 7 runs (20 atoms, 500 k-points, spin-polarised): from 64 s (2 steps) to 3.4 min (5 steps) on 16 vCPUs, summing to 13 min."]}}